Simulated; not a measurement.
{"formula": "Sc12Co6Cu", "space_group": "Im-3", "property": "Bader charges", "method": {"name": "r²SCAN, with Bader's analysis of the density", "program": "our DFT code", "known_error": "In our tests on over 100 crystals, our DFT code's and VASP's mean charges of an element differed by 0.01 e in the median, and by about 0.3 e at most, in perchlorates, where our DFT code's match a calculation with all the electrons."}, "notes": ["A Bader charge is not an oxidation state: in a salt it's usually smaller, and in an alloy it also counts how the atoms share the space.", "Our own script averages the atoms' charges, and gives any maximum of the density on a bond between two like atoms of a non-metal or metalloid to those atoms.", "Electrons between the atoms, as in an electride, count as an atom's unless the density has a maximum there.", "The remaining notes are on the crystal's structure and ground state.", "r²SCAN puts the magnetic metals Cr, Fe and Co too low in energy beside many of their compounds, so one that has been made can seem unstable, most of all where that element is among its competing phases.", "r²SCAN can give a metal moments that are too large, or that the real one lacks, and can choose the wrong order."], "caution": "Some of these results are doubtful; see the notes after them.", "values": {"mean_charges_e": {"Sc": null, "Co": -1.87, "Cu": -2.23}, "mean_basin_volumes_Å3": {"Sc": 13.9, "Co": 23.5, "Cu": 34.1}, "electrons_outside_the_atoms_per_formula_unit": null}, "structure": {"cell": {"a": 8.914}, "sites": [["Sc", "24g", 0, 0.195, 0.2939], ["Co", "12e", 0.12, 0, 0.5], ["Cu", "2a", 0, 0, 0]], "relaxed_in": "r²SCAN", "starting_structure": "a calculated one from the Alexandria database"}, "ground_state": {"method": "r²SCAN", "program": "our DFT code", "energy_above_hull_meV_per_atom": 93, "magnetic_order": "ferrimagnetic"}, "notes_on_the_results": {"notes": ["The density has maxima away from the nuclei, whose 1.31 electrons per formula unit belong to no atom.", "Some are so faint that a small change of the density could remove them. Sc has +1.23 e with them and about +1.12 without, so its charge is not settled.", "The basins leave out 3% of the cell, where the density is under 0.001 electrons per bohr³ or belongs to no atom."]}, "run_times": {"this_property": ["Our DFT code, r²SCAN single point with Bader charges, 2 runs (19 atoms, 256 k-points, spin-polarised): 61 s to 2.3 min each on 16 vCPUs (Intel Xeon)."]}}